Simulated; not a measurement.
{"formula": "CsNa2Si17", "space_group": "Fd-3m", "property": "orbital make-up of the electronic states", "method": {"name": "r²SCAN, with Löwdin's projections of the states", "program": "our DFT code", "known_error": "In our tests on 61 crystals, our DFT code and VASP agreed within 0.05 eV on a centre and 1 point on a share nine times in ten, but another choice of orbitals often changes a share by 10 to 60% of itself, and typically moves a centre by 0.1 eV, or by 0.3 for an early metal's d and 0.7 for a metal's p."}, "notes": ["Our DFT code projects the states on free atoms' orbitals, made orthogonal by Löwdin's method, and our own script averages over energy, so counts and shares are approximate.", "A shell's centre is the mean energy of the middle 80% of its filled states, over all its element's atoms, and its marks are the means around their 10% and 90% points. Its count includes its share of the bonds, so a formally empty shell has one too.", "Energies are from the Fermi level, and states are counted down to −17 eV. A shell may have gaps between its marks, so its centre is a mean and needn't be a level. Weight in a distant band can pull a mark far out, and the centre too.", "Densities of states are of both spins, and are converged to about 5%, except beside narrow peaks and in dips. Those at the Fermi level are averaged over about 0.1 eV, so beside a steep edge they take in its tail.", "The empty d shell of Cs isn't projected on, though those of Ca, Sr and Ba are. So the other atoms' figures take in part of that weight, and can read up to about a fifth higher than they would beside one of those three.", "The rest of the states lies in shells that aren't named, such as most elements' outer s, or in no orbital, as between the atoms. Most metals' empty p shells aren't projected on, so their neighbours' counts and shares take in part of that weight.", "These states are calculated without spin–orbit coupling, which would split Cs 5p."], "values": {"filled_shells": {"Cs 5p": {"electrons_per_atom": 6.0, "centre_eV": -10.14, "lower_mark_eV": -10.6, "upper_mark_eV": -9.6}, "Si 3p": {"electrons_per_atom": 2.9, "centre_eV": -4.55, "lower_mark_eV": -9.5, "upper_mark_eV": -2.1}}, "states_at_the_fermi_level_per_eV_per_atom": 0.26, "mean_states_per_eV_per_atom_in_ranges_from_the_fermi_level": {"−1.5 to 0 eV": 0.1, "−0.3 to 0 eV": 0.19, "0 to 0.3 eV": 0.24, "0 to 1.5 eV": 0.38}, "shares_at_the_fermi_level_percent": {"Si 3p": 65, "the rest": 35}, "states_at_the_fermi_level_per_eV_per_atom_of_its_element": {"Si 3p": 0.2}}, "structure": {"origin_choice": 2, "cell": {"a": 14.773}, "sites": [["Cs", "8a", 0.125, 0.125, 0.125], ["Na", "16d", 0.5, 0.5, 0.5], ["Si", "8b", 0.375, 0.375, 0.375], ["Si", "32e", 0.2828, 0.2828, 0.2828], ["Si", "96g", 0.0677, 0.0677, 0.87]], "relaxed_in": "r²SCAN", "starting_structure": "a measured one from the Crystallography Open Database"}, "ground_state": {"method": "r²SCAN", "program": "our DFT code", "energy_above_hull_meV_per_atom": 0, "magnetic_order": "none"}, "notes_on_the_results": {"notes": ["Within 1.5 eV of the Fermi level the density of states, per eV and atom and averaged over about 0.1 eV, is highest (0.63) at the upper end of that range. Unaveraged, it is under 0.002, as in a gap or a very light band, from about −1.88 to −0.93 eV.", "The remaining notes are on the crystal's structure and ground state.", "The ground state's Fermi level lies about 0.9 eV above a gap of about 1.0 eV, with 6 electrons between them for every 40 atoms."]}, "run_times": {"this_property": ["Our DFT code, r²SCAN single point with density of states (40 atoms, 4×4×4 k-mesh, 8×8×8 k-mesh for the density of states): 35 s on 16 vCPUs (AMD EPYC)."]}}